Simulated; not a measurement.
{"formula": "Pd4Ge", "space_group": "Cmmm", "property": "plasma frequency and Fermi velocity", "method": {"name": "r²SCAN", "program": "The DFT code and BoltzTraP2 26.3.1", "known_error": "In our tests on 28 metals, its plasma frequencies missed the measured ones by 13% in the median and were mostly too high, most of all in the magnets Fe and FeSn, at 1.7 and 2.6 times the measured."}, "notes": ["BoltzTraP2 interpolated the bands from 1060 irreducible k-points. The sums over the Fermi surface are at 300 K, without spin–orbit coupling. The plasma frequency is Drude's, unscreened. All electrons are taken to have one mean free path λ, which isn't calculated. Correlations that make electrons heavier are left out."], "structure": {"cell": {"a": 4.026, "b": 9.991, "c": 3.928}, "sites": [["Pd", "4i", 0, 0.3527, 0], ["Pd", "4j", 0, 0.1496, 0.5], ["Ge", "2a", 0, 0, 0]], "relaxed_in": "r²SCAN", "starting_structure": "a calculated one from the Alexandria database"}, "values": {"plasma_frequency_eV": 5.21, "rms_fermi_velocity_1e5_m_per_s": 6.66, "resistivity_times_mean_free_path_1e-16_ohm_m2": 12.5, "lowest_plasma_frequency_eV": 4.54, "highest_plasma_frequency_eV": 5.73, "resistivity_times_mean_free_path_along_best_axis_1e-16_ohm_m2": 10.7, "resistivity_times_mean_free_path_along_worst_axis_1e-16_ohm_m2": 16.6}, "ground_state": {"method": "r²SCAN", "program": "dft", "energy_above_hull_meV_per_atom": 29, "magnetic_order": "none"}, "notes_on_the_results": {"notes": ["The plasma frequency is 5.73 eV along a, 5.28 along b and 4.54 along c, with a root mean square of 5.21. On their own k-mesh, these sums have 0.37 states per eV and atom at the Fermi level.", "The resistivity times λ is 10.7 × 10⁻¹⁶ Ω m² along a, 11.5 along b and 16.6 along c, with a harmonic mean of 12.5."]}, "run_times": {"this_property": ["r²SCAN single point with band energies, 4 runs (5 atoms, 576 k-points): from 15 s (bands at 161 k-points) to 22 s (bands at 406 k-points) on 4 vCPUs (AMD EPYC), summing to 74 s.", "r²SCAN single point with band energies (5 atoms, 576 k-points, bands at 1,060 k-points): 15 s on 16 vCPUs (AMD EPYC).", "BoltzTraP2, band interpolation and Boltzmann transport, 3 runs (5 atoms, 4 bands): from 7 s (406 irreducible k-points) to 9 s (1,060 irreducible k-points) on 4 vCPUs (AMD EPYC), summing to 25 s.", "Together these used 11 vCPU-minutes."]}}